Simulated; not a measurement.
{"formula": "Ba6N3IBr2", "space_group": "P-3m1", "property": "relaxed structure and formation energy", "method": {"name": "r²SCAN+rVV10", "program": "dft"}, "notes": ["A learned potential took the relaxation's first steps, and DFT finished it. No distortion of lower symmetry was looked for, except any that an order of spins or orbitals brings, so the crystal may be unstable against one.", "The values with spin–orbit coupling rest on a further run, with no atom moved. All the others leave it out.", "The hull is built from a list of measured and predicted phases of these elements, in the same method. Most of those were relaxed by a learned potential and then loosely by DFT, which in a few left the potential's cell as it was.", "A label such as Ba1 counts that element's sites, in the structure's order.", "The formation energy is relative to bcc Ba, N₂ molecules, solid I₂ and solid Br₂.", "Our list of phases has no other structure of this formula, so none was compared.", "The gap in r²SCAN+rVV10 is typically 20 to 30% too narrow, by our tests."], "values": {"formation_energy_eV_per_atom": -1.433, "energy_above_hull_meV_per_atom": 1, "cohesive_energy_eV_per_atom": 4.11, "band_gap_eV": 1.23, "gap_is_direct": true, "least_direct_gap_eV": 1.23, "density_g_per_cm3": 5.39, "volume_Å3_per_atom": 29.61, "magnetic_order": "none", "formation_energy_with_spin_orbit_eV_per_atom": -1.431, "band_gap_with_spin_orbit_eV": 1.22, "least_direct_gap_with_spin_orbit_eV": 1.22, "dimensions_of_bonding": 3, "is_polar": false, "nearest_neighbours_Å": {"Ba–N": 2.79, "Ba–Br": 3.43, "Ba–I": 3.62}, "neighbours": {"Ba1 and Ba2": "3 N at 2.79 Å and 3 Br at 3.43 Å [BaN₃Br₃ octahedron, angles 74 to 95°]", "Ba3": "3 N at 2.80 Å and 3 I at 3.62 Å [BaN₃I₃ octahedron, angles 70 to 96°]", "N1 and N2": "6 Ba at 2.79 to 2.80 Å", "I": "6 Ba at 3.62 Å", "Br": "6 Ba at 3.43 Å"}, "shortest_distances_of_other_pairs_Å": {"Ba–Ba": 3.76}, "lowest_mixture_of_other_formulas": [{"formula": "Ba2NBr", "space_group": "R-3m", "share_of_atoms": 0.667, "formation_energy_eV_per_atom": -1.494, "structure_is_from": "the Materials Project"}, {"formula": "Ba2NI", "space_group": "R-3m", "share_of_atoms": 0.333, "formation_energy_eV_per_atom": -1.312, "structure_is_by_analogy": true}], "energy_above_that_mixture_meV_per_atom": 1}, "structure": {"cell": {"a": 4.133, "c": 24.019}, "sites": [["Ba", "2c", 0, 0, 0.2658], ["Ba", "2d", "1/3", "2/3", 0.0606], ["Ba", "2d", "1/3", "2/3", 0.6131], ["N", "1a", 0, 0, 0], ["N", "2d", "1/3", "2/3", 0.3263], ["I", "1b", 0, 0, 0.5], ["Br", "2d", "1/3", "2/3", 0.8368]], "relaxed_in": "r²SCAN+rVV10", "before_relaxation": {"source": "a guess, made by putting other elements into another crystal's structure, and relaxing or resizing it with learned potentials", "space_group": "P-3m1", "cell": {"a": 4.178, "c": 23.958}, "sites": [["Ba", "2c", 0, 0, 0.2662], ["Ba", "2d", "1/3", "2/3", 0.0605], ["Ba", "2d", "1/3", "2/3", 0.6126], ["N", "1a", 0, 0, 0], ["N", "2d", "1/3", "2/3", 0.3267], ["I", "1b", 0, 0, 0.5], ["Br", "2d", "1/3", "2/3", 0.8367]]}}, "notes_on_the_results": {"notes": ["Through their 3 N and 3 Br, Ba1 and Ba2 each share edges with 12 Ba, and corners with 6 Ba (Ba–N/Br–Ba 180°). Through its 3 N and 3 I, Ba3 shares edges with 12 Ba, and corners with 6 Ba (Ba–N/I–Ba 180°).", "The relaxed crystal is itself among the listed phases, one built by analogy with a form of Ba₆N₃Br₂Cl.", "No moments survive from a start with parallel spins.", "The band gap is direct, at M."], "on_the_method": {"known_error": "On compounds with a large volume per atom in our tests, it missed measured formation enthalpies by 0.06 eV per atom and volumes by 1.7% on average. Its competing phases and elements may have used any of our builds. Put on one zero, their energies agreed within 0.13 meV per atom in nine of ten, but about one magnetic run in fifty ended in another state."}}, "run_times": {"relaxation_and_ground_state": ["The learned potential PET-MAD, first guess at the structure, which DFT may not use (12 atoms): 12 s on 4 vCPUs (Intel Xeon).", "r²SCAN+rVV10 single point, 3 runs (12 atoms): from 9 s (25 k-points) to 12 s (144 k-points) on 4 vCPUs (AMD EPYC), summing to 33 s.", "r²SCAN+rVV10 relaxation (12 atoms, 36 k-points, 5 steps): 16 s on 4 vCPUs (AMD EPYC).", "r²SCAN+rVV10 single point with band energies (12 atoms, 36 k-points, bands at 32 k-points): 5 s on 16 vCPUs (AMD EPYC).", "r²SCAN+rVV10 single point with band energies (12 atoms, 36 k-points, bands at 7 k-points): 11 s on 4 vCPUs (AMD EPYC).", "r²SCAN+rVV10+SOC single point with band energies (12 atoms, 25 k-points, bands at 9 k-points): 11 s on 16 vCPUs (AMD EPYC).", "Together these used 9.1 vCPU-minutes."]}}